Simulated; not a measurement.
{"formula": "Ta4MoFe3", "space_group": "Pmmm", "property": "relaxed structure and formation energy", "method": {"name": "r²SCAN", "program": "our DFT code", "known_error": "On magnetic metals in our tests, it missed measured formation enthalpies by 0.08 eV per atom and volumes by 2% on average. Its competing phases and elements may have used any of our builds. Put on one zero, their energies agreed within 0.13 meV per atom in nine of ten, but about one magnetic run in fifty ended in another state."}, "notes": ["A learned potential took the relaxation's first steps, and DFT finished it. No distortion of lower symmetry was looked for, except any that an order of spins or orbitals brings, so the crystal may be unstable against one.", "The values with spin–orbit coupling rest on a further run, with no atom moved and the spins started along c. All the others leave it out. In our tests on six compounds, our DFT code and VASP differed by 0.01 eV per atom on average in the coupling's effect on the formation energy.", "The hull is built from a list of measured and predicted phases of these elements, in the same method. Most of those were relaxed by a learned potential and then loosely by DFT, which in a few left the potential's cell as it was.", "In our tests the cohesive energies of 22 transition metals missed by 0.4 eV per atom on average, and a compound carries its elements' errors in proportion.", "The states at the Fermi level are averaged over about 0.1 eV.", "A label such as Ta1 counts that element's sites, in the structure's order.", "The formation energy is relative to bcc Ta, bcc Mo and ferromagnetic bcc Fe.", "Our list of phases has no other structure of this formula, so none was compared.", "r²SCAN puts the magnetic metals Cr, Fe and Co too low in energy beside many of their compounds, so one that has been made can seem unstable, most of all where that element is among its competing phases. In our tests, the formation energies of CoSb, Co₂P, Zr₂Co, HfCo₂, FeGe, FeSi and Cr₃Si lay about 0.1 to 0.2 eV per atom above measured ones, but those of Pt's alloys with Cr or Fe (CrPt₃, FePt, FePt₃ and Fe₃Pt) lay about as far below.", "r²SCAN can give a metal moments that are too large, or that the real one lacks, and can choose the wrong order."], "caution": "Some of these results are doubtful; see the notes after them.", "structure": {"cell": {"a": 3.134, "b": 4.379, "c": 8.705}, "sites": [["Ta", "1a", 0, 0, 0], ["Ta", "1c", 0, 0, 0.5], ["Ta", "2r", 0, 0.5, 0.2561], ["Mo", "1f", 0.5, 0.5, 0], ["Fe", "1h", 0.5, 0.5, 0.5], ["Fe", "2s", 0.5, 0, 0.2567]], "relaxed_in": "r²SCAN", "before_relaxation": {"source": "a calculated one from the Alexandria database", "space_group": "Pmmm", "cell": {"a": 3.141, "b": 4.392, "c": 8.718}, "sites": [["Ta", "1a", 0, 0, 0], ["Ta", "1c", 0, 0, 0.5], ["Ta", "2r", 0, 0.5, 0.2571], ["Mo", "1f", 0.5, 0.5, 0], ["Fe", "1h", 0.5, 0.5, 0.5], ["Fe", "2s", 0.5, 0, 0.257]]}}, "values": {"formation_energy_eV_per_atom": -0.06, "energy_above_hull_meV_per_atom": 60, "cohesive_energy_eV_per_atom": 6.49, "band_gap_eV": 0.0, "states_at_fermi_level_per_eV_per_atom": 0.66, "unenhanced_sommerfeld_coefficient_mJ_per_K2_per_mol_of_atoms": 1.55, "density_g_per_cm3": 13.72, "volume_Å3_per_atom": 14.93, "magnetic_order": "antiferromagnetic", "kind_of_order_is_decided_in_this_method": true, "net_moment_μB_per_formula_unit": 0.0, "formation_energy_with_spin_orbit_eV_per_atom": -0.072, "band_gap_with_spin_orbit_eV": 0.0, "states_at_fermi_level_with_spin_orbit_per_eV_per_atom": 0.65, "dimensions_of_bonding": 3, "is_polar": false, "nearest_neighbours_Å": {"Ta–Fe": 2.63, "Ta–Mo": 2.69}, "neighbours": {"Ta1": "4 Mo at 2.69 Å, 4 Fe at 2.73 Å and 6 Ta (4 at 3.12 and 2 at 3.13 Å)", "Ta2": "8 Fe (4 at 2.63 and 4 at 2.69 Å) and 6 Ta (4 at 3.05 and 2 at 3.13 Å)", "Ta3": "6 Fe (2 at 2.64 and 4 at 2.69 Å), 2 Mo at 2.73 Å and 6 Ta (2 at 3.05, 2 at 3.12 and 2 at 3.13 Å)", "Mo": "8 Ta (4 at 2.69 and 4 at 2.73 Å), 4 Fe at 3.13 Å and 2 Mo at 3.13 Å", "Fe1": "8 Ta (4 at 2.64 and 4 at 2.69 Å) and 6 Fe (4 at 3.05 and 2 at 3.13 Å)", "Fe2": "8 Ta (2 at 2.63, 4 at 2.69 and 2 at 2.73 Å), 4 Fe (2 at 3.05 and 2 at 3.13 Å) and 2 Mo at 3.13 Å"}, "lowest_mixture_of_other_formulas": [{"formula": "Ta6Fe7", "space_group": "R-3m", "share_of_atoms": 0.696, "formation_energy_eV_per_atom": -0.094, "structure_is_from": "the Materials Project"}, {"formula": "Ta3Mo2", "space_group": "R-3m", "share_of_atoms": 0.268, "formation_energy_eV_per_atom": -0.177, "structure_is_from": "Alexandria"}, {"formula": "TaMo", "space_group": "Pm-3m", "share_of_atoms": 0.036, "formation_energy_eV_per_atom": -0.199, "structure_is_from": "OQMD"}], "energy_above_that_mixture_meV_per_atom": 60}, "notes_on_the_results": {"notes": ["In its magnetic order, a distortion strains the crystal by up to 0.8% and shifts atoms by up to 0.04 Å, which is averaged out in the structure that is given."]}, "run_times": {"relaxation_and_ground_state": ["The learned potential PET-OMat, first guess at the structure, which DFT may not use (8 atoms): 14 s on 4 vCPUs (AMD EPYC).", "Our DFT code, r²SCAN single point, 6 runs (8 atoms, spin-polarised): from 43 s (324 k-points, light settings) to 83 s (378 k-points, light settings) on 4 vCPUs, summing to 5.2 min.", "Our DFT code, r²SCAN relaxation, 5 runs (spin-polarised): from 14 s (8 atoms, 704 k-points, 4 steps) to 74 s (16 atoms, 352 k-points, 4 steps) on 16 vCPUs (AMD EPYC), summing to 2.7 min.", "Our DFT code, r²SCAN single point, 10 runs (8 atoms, light settings): from 11 s (378 k-points) to 32 s (378 k-points, spin-polarised) on 4 vCPUs, summing to 3.8 min.", "Our DFT code, r²SCAN single point, 21 runs (spin-polarised): from 12 s (16 atoms, 196 k-points, light settings) to 35 s (16 atoms, 352 k-points) on 16 vCPUs, summing to 6.7 min.", "Our DFT code, r²SCAN single point with band energies (16 atoms, 352 k-points, bands at 248 k-points, spin-polarised): 76 s on 16 vCPUs (AMD EPYC).", "Our DFT code, r²SCAN single point with density of states (16 atoms, 108 k-points, 864-point k-mesh for the density of states, spin-polarised): 37 s on 16 vCPUs (AMD EPYC).", "Our DFT code, r²SCAN+SOC single point with density of states (16 atoms, 108 k-points, 864-point k-mesh for the density of states): 2.3 min on 16 vCPUs (AMD EPYC).", "Together these used 4.2 vCPU-hours."]}}